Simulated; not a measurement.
{"formula": "Al2O3", "space_group": "R-3c", "property": "the band gap in LAK, TASK, mTASK or HLE17, semilocal stand-ins for a hybrid", "method": {"name": "a meta-GGA made for gaps, starting from the crystal as relaxed in r²SCAN", "program": "VASP 6.6.1", "settings": {"functional": "mTASK"}, "run_in": "mTASK", "in_general": "Each meta-GGA is self-consistent on the ground state's structure and magnetic order, without spin–orbit coupling. In our tests against measured gaps, mean errors for s–p semiconductors and wide-gap insulators were: TASK +0.1 and −0.5 eV, mTASK +0.4 and +0.5, LAK −0.2 and −2.4, HLE17 −0.3 and −1.7, and r²SCAN −0.6 and −2.5. All were low for oxides with empty d shells, and TASK averaged −0.7 in oxides and fluorides. VASP gives the levels, and our own scripts find the band edges. Any check in GPAW calls Libxc through a wrapper of our own for LAK and HLE17, and makes some of its PAW files afresh."}, "values": {"band_gap_in_mTASK_in_eV": 9.01, "excess_of_the_least_direct_gap_over_the_band_gap_in_mTASK_in_eV": 0}, "structure": {"cell": {"a": 4.759, "c": 12.995}, "sites": [["Al", "12c", 0, 0, 0.1481], ["O", "18e", 0.3064, 0, 0.25]], "relaxed_in": "r²SCAN", "starting_structure": "a measured one from the Crystallography Open Database"}, "notes_on_the_results": {"notes": ["Band gap in mTASK, by VASP, on the structure that r²SCAN gave: 9.01 eV, direct, at Γ.", "Band gap in r²SCAN itself, by our DFT code in the ground state: 7.14 eV, direct, at Γ."]}, "run_times": {"this_calculation": ["VASP, mTASK ground state and band-edge search (10 atoms, 100 k-points): 47 s on 16 vCPUs (AMD EPYC)."]}}